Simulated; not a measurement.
{"formula": "Sr3CaO4", "space_group": "Pm-3m", "property": "relaxed structure and formation energy", "method": {"name": "r²SCAN", "program": "dft", "known_error": "On oxides and halides in our tests, it missed measured formation enthalpies by 0.07 eV per atom and volumes by 1% on average. Its competing phases and elements may have used any of our builds. Put on one zero, their energies agreed within 0.13 meV per atom in nine of ten, but about one magnetic run in fifty ended in another state."}, "notes": ["A learned potential took the relaxation's first steps, and DFT finished it. No distortion of lower symmetry was looked for, except any that an order of spins or orbitals brings, so the crystal may be unstable against one.", "The hull is built from a list of measured and predicted phases of these elements, in the same method. Most of those were relaxed by a learned potential and then loosely by DFT, which in a few left the potential's cell as it was.", "A label such as O1 counts that element's sites, in the structure's order.", "The formation energy is relative to fcc Sr (ferromagnetic in r²SCAN, unlike the real metal; the moments lower that metal by about 8 meV per Sr atom), fcc Ca and O₂ molecules.", "The relaxed crystal is itself among the listed phases, one from the Materials Project.", "The gap in r²SCAN is typically 20 to 30% too narrow, by our tests."], "values": {"formation_energy_eV_per_atom": -2.999, "energy_above_hull_meV_per_atom": 37, "cohesive_energy_eV_per_atom": 5.35, "band_gap_eV": 3.82, "gap_is_direct": true, "least_direct_gap_eV": 3.82, "density_g_per_cm3": 4.64, "volume_Å3_per_atom": 16.41, "magnetic_order": "none", "dimensions_of_bonding": 3, "is_polar": false, "nearest_neighbours_Å": {"Ca–O": 2.54, "Sr–O": 2.54}, "neighbours": {"Sr": "6 O at 2.54 Å [SrO₆ octahedron]", "Ca": "6 O at 2.54 Å [CaO₆ octahedron]", "O1": "6 Sr at 2.54 Å", "O2": "4 Sr at 2.54 Å and 2 Ca at 2.54 Å"}, "shortest_distances_of_other_pairs_Å": {"Sr–Sr": 3.59, "Sr–Ca": 3.59}, "lowest_mixture_of_other_formulas": [{"formula": "SrO", "space_group": "Fm-3m", "share_of_atoms": 0.75, "formation_energy_eV_per_atom": -2.976, "structure_is_from": "the Materials Project"}, {"formula": "CaO", "space_group": "Fm-3m", "share_of_atoms": 0.25, "formation_energy_eV_per_atom": -3.219, "structure_is_from": "the Materials Project"}], "energy_above_that_mixture_meV_per_atom": 37}, "structure": {"cell": {"a": 5.082}, "sites": [["Sr", "3c", 0, 0.5, 0.5], ["Ca", "1a", 0, 0, 0], ["O", "1b", 0.5, 0.5, 0.5], ["O", "3d", 0.5, 0, 0]], "relaxed_in": "r²SCAN", "before_relaxation": {"source": "a calculated one from the Materials Project", "space_group": "Pm-3m", "cell": {"a": 5.129}, "sites": [["Sr", "3c", 0, 0.5, 0.5], ["Ca", "1a", 0, 0, 0], ["O", "1b", 0.5, 0.5, 0.5], ["O", "3d", 0.5, 0, 0]]}}, "notes_on_the_results": {"notes": ["Through its 6 O, Sr shares edges with 8 Sr and 4 Ca, and corners with 6 Sr (Sr–O–Sr 180°). Through its 6 O, Ca shares edges with 12 Sr, and corners with 6 Ca (Ca–O–Ca 180°).", "Another structure of this formula, one from Alexandria in space group Cmmm, lies 11 meV per atom below the crystal. That structure has a formation energy of −3.010 eV per atom and 16.3 Å³ per atom, and is listed with 8 atoms in its primitive cell. On its own mesh of k-points, that structure's gap is 3.8 eV in r²SCAN.", "No moments survive from a start with parallel spins.", "The band gap is direct, at Γ."]}, "run_times": {"relaxation_and_ground_state": ["r²SCAN single point, 2 runs (8 atoms): 5 s (5×5×5 k-mesh, spin-polarised) and 10 s (500 k-points) on 4 vCPUs (Intel Xeon).", "r²SCAN relaxation (8 atoms, 5×5×5 k-mesh, 4 steps): 9 s on 4 vCPUs (Intel Xeon Platinum 8259CL).", "r²SCAN single point with band energies, 2 runs (8 atoms, 5×5×5 k-mesh): 5 s (bands at 36 k-points) and 5 s (bands at 2 k-points) on 4 vCPUs (Intel Xeon).", "Together these used 2.3 vCPU-minutes."]}}